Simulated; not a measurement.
{"formula": "CaLaCrVO6", "space_group": "Pc", "property": "relaxed structure and formation energy", "method": {"name": "r²SCAN+U (U = 1 eV on Cr and 1 eV on V)", "program": "dft", "known_error": "On oxides and halides with a U in our tests, it missed measured formation enthalpies by 0.03 eV per atom and volumes by 1% on average. Its competing phases and elements may have used any of our builds. Put on one zero, their energies agreed within 0.13 meV per atom in nine of ten, but about one magnetic run in fifty ended in another state."}, "notes": ["A learned potential took the relaxation's first steps, and DFT finished it. No distortion of lower symmetry was looked for, except any that an order of spins or orbitals brings, so the crystal may be unstable against one.", "The hull is built from a list of measured and predicted phases of these elements, in the same method. Most of those were relaxed by a learned potential and then loosely by DFT, which in a few left the potential's cell as it was.", "The energies of the metals with a U, and of O₂, F₂ and Cl₂, each have a shift that is fitted to measured formation enthalpies.", "A label such as O1 counts that element's sites, in the structure's order.", "The formation energy is relative to fcc Ca, double hcp La, Cr's fitted energy, V's fitted energy and O₂'s fitted energy.", "Our list of phases has no other structure of this formula, so none was compared.", "The relaxed crystal is itself among the listed phases, one from the Materials Project.", "Its gap is called direct or indirect in the zone of the magnetic cell, which is twice as large as the crystal's primitive cell and folds its bands.", "In our tests on oxides, the gap in r²SCAN with a U missed measured ones by 0.5 eV on average, and was about as often too wide as too narrow.", "r²SCAN+U can choose the wrong magnetic order, or give one to a crystal that really has none."], "caution": "Some of these results are doubtful; see the notes after them.", "values": {"formation_energy_eV_per_atom": -3.064, "energy_above_hull_meV_per_atom": 11, "band_gap_eV": 1.2, "gap_is_direct": false, "least_direct_gap_eV": 1.26, "density_g_per_cm3": 5.55, "volume_Å3_per_atom": 11.31, "magnetic_order": "antiferromagnetic", "kind_of_order_is_decided_in_this_method": true, "net_moment_μB_per_formula_unit": 0.0, "dimensions_of_bonding": 3, "is_polar": true, "nearest_neighbours_Å": {"V–O": 1.88, "Cr–O": 1.95, "Ca–O": 2.36, "La–O": 2.38}, "neighbours": {"Ca": "10 O (8 at 2.36 to 2.69 and 2 at 3.03 to 3.06 Å) [2 more O at 3.21 to 3.27 Å]", "La": "9 O at 2.38 to 2.92 Å [2 more O at 3.03 to 3.09 Å]", "Cr": "6 O at 1.95 to 2.00 Å [CrO₆ octahedron]", "V": "6 O at 1.88 to 1.97 Å [VO₆ octahedron]", "O1 and O3": "1 V at 1.89 to 1.94 Å, 1 Cr at 1.96 to 2.00 Å (V–O–Cr 155 to 158°), 1 Ca at 2.40 to 2.43 Å and 2 La at 2.65 to 2.73 Å", "O2 and O4": "1 Cr at 1.95 to 2.00 Å, 1 V at 1.88 to 1.95 Å (Cr–O–V 159 to 162°), 1 La at 2.42 to 2.47 Å and 2 Ca at 2.59 to 2.69 Å", "O5": "1 V at 1.96 Å, 1 Cr at 1.97 Å (V–O–Cr 157°), 1 Ca at 2.36 Å and 2 La at 2.55 and 2.92 Å", "O6": "1 V at 1.97 Å, 1 Cr at 1.98 Å (V–O–Cr 159°), 1 La at 2.38 Å and 2 Ca at 2.44 and 3.03 Å"}, "shortest_distances_of_other_pairs_Å": {"Ca–V": 3.17, "Ca–Cr": 3.18, "La–V": 3.21, "La–Cr": 3.22, "Ca–La": 3.74, "Cr–V": 3.81}, "lowest_mixture_of_other_formulas": [{"formula": "Ca3LaV4O12", "space_group": "P1", "share_of_atoms": 0.4, "formation_energy_eV_per_atom": -3.035, "structure_is_by_analogy": true}, {"formula": "LaCrO3", "space_group": "Pnma", "share_of_atoms": 0.386, "formation_energy_eV_per_atom": -3.199, "structure_is_from": "the Materials Project"}, {"formula": "Ca10V6O25", "space_group": "P-6", "share_of_atoms": 0.117, "formation_energy_eV_per_atom": -3.032, "structure_is_from": "the Materials Project"}, {"formula": "CaCr2O4", "space_group": "Pnma", "share_of_atoms": 0.08, "formation_energy_eV_per_atom": -2.708, "structure_is_from": "the Materials Project"}, {"formula": "LaVO4", "space_group": "I4_1/amd", "share_of_atoms": 0.017, "formation_energy_eV_per_atom": -3.215, "structure_is_from": "the Materials Project"}], "energy_above_that_mixture_meV_per_atom": 11}, "structure": {"cell": {"a": 5.395, "b": 5.42, "c": 9.405, "beta": 124.64}, "sites": [["Ca", "2a", 0, 0.2127, 0], ["La", "2a", 0.4889, 0.2733, 0.4976], ["Cr", "2a", 0.7423, 0.2515, 0.2482], ["V", "2a", 0.2444, 0.2508, 0.7501], ["O", "2a", 0.0008, 0.4578, 0.7841], ["O", "2a", 0.0584, 0.0314, 0.2838], ["O", "2a", 0.4154, 0.4656, 0.2091], ["O", "2a", 0.4851, 0.0351, 0.72], ["O", "2a", 0.5637, 0.2613, 0.9982], ["O", "2a", 0.9312, 0.2325, 0.5005]], "relaxed_in": "r²SCAN+U (U = 1 eV on Cr and 1 eV on V)", "before_relaxation": {"source": "a calculated one from the Materials Project", "space_group": "Pc", "cell": {"a": 5.455, "b": 5.528, "c": 9.507, "beta": 124.66}, "sites": [["Ca", "2a", 0, 0.2079, 0], ["La", "2a", 0.484, 0.2832, 0.4986], ["Cr", "2a", 0.7391, 0.2504, 0.2487], ["V", "2a", 0.241, 0.2492, 0.7504], ["O", "2a", 0.0005, 0.4547, 0.7887], ["O", "2a", 0.0676, 0.0341, 0.2918], ["O", "2a", 0.4036, 0.464, 0.2039], ["O", "2a", 0.478, 0.0386, 0.7129], ["O", "2a", 0.5705, 0.2704, 0.9976], ["O", "2a", 0.9184, 0.2279, 0.5013]]}}, "notes_on_the_results": {"notes": ["Through its 10 O, Ca shares faces with 2 La, 2 Cr and 2 V, edges with 4 La, 2 Cr and 2 V, and corners with 8 Ca. Through its 9 O, La shares faces with 2 Ca, 1 Cr and 1 V, edges with 4 Ca, 3 Cr and 3 V, and corners with 6 La. Through its 6 O, Cr shares faces with 2 Ca and 1 La, edges with 2 Ca and 3 La, and corners with 6 V. Through its 6 O, V shares faces with 2 Ca and 1 La, edges with 2 Ca and 3 La, and corners with 6 Cr.", "The LaVO₄ in the mixture lies 10 meV per atom below a measured form, which is in space group P2_1/c (COD 2300278).", "Occupations of the d shells' natural orbitals, out of 1 for each spin, with U = 1 eV on Cr and 1 eV on V: Cr, majority 0.97 × 3, 0.31, 0.29 and minority 0.25, 0.23, 0.12, 0.11, 0.10; V, majority 0.98, 0.35, 0.29, 0.25, 0.23 and minority 0.31, 0.29, 0.19, 0.18, 0.14.", "The electrons with a U may settle in several states, and this is the lowest that a search found in this cell."]}, "run_times": {"relaxation_and_ground_state": ["The learned potential PET-OMat, first guess at the structure, which DFT may not use (20 atoms): 17 s on 4 vCPUs (AMD EPYC).", "r²SCAN+U single point, 3 runs (20 atoms): from 29 s (90 k-points, light settings) to 56 s (36 k-points, spin-polarised) on 4 vCPUs (AMD EPYC), summing to 2.3 min.", "r²SCAN+U single point, 27 runs (spin-polarised): from 17 s (40 atoms, 18 k-points, light settings) to 94 s (20 atoms, 192 k-points) on 16 vCPUs (AMD EPYC), summing to 16 min.", "r²SCAN+U search for the lowest filling of the orbitals, 2 runs (spin-polarised, light settings): 44 s (40 atoms, 9 k-points) and 2.8 min (20 atoms, 12 k-points) on 4 vCPUs (AMD EPYC).", "r²SCAN+U relaxation, 4 runs (spin-polarised): from 39 s (20 atoms, 36 k-points, 7 steps) to 83 s (20 atoms, 90 k-points, 8 steps) on 16 vCPUs (AMD EPYC), summing to 4.0 min.", "r²SCAN+U single point with band energies, 2 runs (40 atoms, 96 k-points, spin-polarised): 84 s (bands at 21 k-points) and 1.7 min (bands at 44 k-points) on 16 vCPUs (AMD EPYC).", "Together these used 6.7 vCPU-hours."]}}